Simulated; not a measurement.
{"formula": "NbVO4", "space_group": "P2_1/c", "property": "relaxed structure and formation energy", "method": {"name": "r²SCAN+U (U = 1 eV on V)", "program": "dft", "known_error": "On oxides and halides with a U in our tests, it missed measured formation enthalpies by 0.03 eV per atom and volumes by 1% on average. Its competing phases and elements may have used any of our builds. Put on one zero, their energies agreed within 0.13 meV per atom in nine of ten, but about one magnetic run in fifty ended in another state."}, "notes": ["A learned potential took the relaxation's first steps, and DFT finished it. No distortion of lower symmetry was looked for, except any that an order of spins or orbitals brings, so the crystal may be unstable against one.", "The hull is built from a list of measured and predicted phases of these elements, in the same method. Most of those were relaxed by a learned potential and then loosely by DFT, which in a few left the potential's cell as it was.", "The energies of the metals with a U, and of O₂, F₂ and Cl₂, each have a shift that is fitted to measured formation enthalpies.", "A label such as O1 counts that element's sites, in the structure's order.", "The formation energy is relative to bcc Nb, V's fitted energy and O₂'s fitted energy.", "In our tests on oxides, the gap in r²SCAN with a U missed measured ones by 0.5 eV on average, and was about as often too wide as too narrow.", "r²SCAN+U can choose the wrong magnetic order, or give one to a crystal that really has none."], "caution": "Some of these results are doubtful; see the notes after them.", "values": {"formation_energy_eV_per_atom": -2.828, "energy_above_hull_meV_per_atom": 7, "band_gap_eV": 1.21, "gap_is_direct": false, "least_direct_gap_eV": 1.23, "density_g_per_cm3": 5.24, "volume_Å3_per_atom": 10.99, "magnetic_order": "ferromagnetic", "kind_of_order_is_decided_in_this_method": true, "net_moment_μB_per_formula_unit": 2.0, "dimensions_of_bonding": 3, "is_polar": false, "nearest_neighbours_Å": {"Nb–O": 1.85, "V–O": 1.93}, "neighbours": {"Nb": "6 O at 1.85 to 2.24 Å [NbO₆ octahedron, uneven bonds, angles 77 to 106°]", "V": "6 O at 1.93 to 2.06 Å [VO₆ octahedron, angles 80 to 99°]", "O1": "2 Nb at 1.98 and 2.10 Å and 1 V at 2.04 Å", "O2": "2 Nb at 1.85 and 2.24 Å and 1 V at 2.05 Å", "O3": "1 Nb at 1.90 Å and 2 V at 2.05 and 2.06 Å", "O4": "2 V at 1.93 and 2.01 Å and 1 Nb at 1.99 Å"}, "shortest_distances_of_other_pairs_Å": {"Nb–V": 3.12, "V–V": 3.52, "Nb–Nb": 3.71}, "lowest_mixture_of_other_formulas": [{"formula": "Nb2O5", "space_group": "C2/c", "share_of_atoms": 0.583, "formation_energy_eV_per_atom": -2.995, "structure_is_from": "the Materials Project"}, {"formula": "V2O3", "space_group": "C2/c", "share_of_atoms": 0.417, "formation_energy_eV_per_atom": -2.517, "structure_is_from": "the Materials Project"}], "energy_above_that_mixture_meV_per_atom": -32}, "structure": {"cell": {"a": 7.131, "b": 5.07, "c": 7.421, "beta": 100.64}, "sites": [["Nb", "4e", 0.1799, 0.2453, 0.3552], ["V", "4e", 0.3306, 0.7446, 0.1804], ["O", "4e", 0.0753, 0.5772, 0.1992], ["O", "4e", 0.1924, 0.0814, 0.0771], ["O", "4e", 0.3045, 0.5807, 0.9251], ["O", "4e", 0.4203, 0.0999, 0.8019]], "relaxed_in": "r²SCAN+U (U = 1 eV on V)", "before_relaxation": {"source": "a calculated one from the Alexandria database", "space_group": "P2_1/c", "cell": {"a": 7.243, "b": 5.142, "c": 7.573, "beta": 100.79}, "sites": [["Nb", "4e", 0.18, 0.2469, 0.3561], ["V", "4e", 0.3295, 0.7449, 0.1803], ["O", "4e", 0.0753, 0.5786, 0.1993], ["O", "4e", 0.1921, 0.0819, 0.0771], ["O", "4e", 0.3041, 0.5793, 0.9245], ["O", "4e", 0.4192, 0.099, 0.8026]]}}, "notes_on_the_results": {"notes": ["Through its 6 O, Nb shares edges with 2 V, and corners with 4 Nb (Nb–O–Nb 130 to 133°) and 4 V. Through its 6 O, V shares edges with 2 Nb, and corners with 4 Nb and 4 V (V–O–V 127 to 129°).", "The crystal lies 7 meV per atom above another structure of this formula, one from OQMD in space group C2/m. That structure has a formation energy of −2.834 eV per atom and 12.8 Å³ per atom, and is listed with 12 atoms in its primitive cell. On its own mesh of k-points, that structure's gap is 1.5 eV in r²SCAN+U (a full calculation may find another magnetic order, and a gap that differs by about 1 eV).", "Occupations of the d shells' natural orbitals, out of 1 for each spin, with U = 1 eV on V: V, majority 0.97, 0.96, 0.26, 0.23, 0.16 and minority 0.21, 0.19, 0.10, 0.07, 0.06.", "The electrons with a U may settle in several states, and this is the lowest that a search found in this cell.", "The band gap is indirect, from Γ to a point near k = (0.14, 0.08, 0.26). At their nearest, the two edges' k-points lie 0.29 Å⁻¹ apart. Both edges of the gap belong to the majority spin. The least direct gap within one spin lies at a point near k = (0.14, 0.08, 0.26). Here k is in the reciprocal axes of the conventional cell."]}, "run_times": {"relaxation_and_ground_state": ["The learned potential PET-OMat, first guess at the structure, which DFT may not use (24 atoms): 11 s on 4 vCPUs (AMD EPYC).", "r²SCAN+U single point, 9 runs (24 atoms): from 13 s (36 k-points, light settings) to 36 s (36 k-points, spin-polarised, light settings) on 4 vCPUs (AMD EPYC), summing to 3.5 min.", "r²SCAN+U single point, 17 runs (spin-polarised): from 10 s (24 atoms, 36 k-points, light settings) to 44 s (48 atoms, 80 k-points) on 16 vCPUs (AMD EPYC), summing to 6.1 min.", "r²SCAN+U search for the lowest filling of the orbitals, 2 runs (24 atoms, 12 k-points, spin-polarised, light settings): 19 to 82 s each on 4 vCPUs (AMD EPYC).", "r²SCAN+U relaxation (24 atoms, 36 k-points, spin-polarised, 8 steps): 21 s on 16 vCPUs (AMD EPYC).", "r²SCAN+U single point with band energies, 3 runs (24 atoms, 160 k-points, spin-polarised): from 25 s (bands at 36 k-points) to 39 s (bands at 103 k-points) on 16 vCPUs (AMD EPYC), summing to 89 s.", "Together these used 2.5 vCPU-hours."]}}